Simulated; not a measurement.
{"formula": "Ag2Ga2TeS3", "space_group": "C2", "property": "point defect", "of": {"defect": "Te on S's site", "site": ["S", "4c", 0.2492, 0.7123, 0.7033]}, "method": {"name": "HSE06 supercell at one k-point, with the atoms held where r²SCAN left them after a search in PBEsol, and corrected for its size", "program": "VASP 6.6.1, with our DFT code for the band gap and the permittivities, and pydefect 0.10.1 for the correction"}, "notes": ["An electron that might trap itself beside it wasn't sought. Only the nearest neighbours are listed, so longer bonds may be left out.", "The remaining notes are on the crystal's structure and ground state.", "r²SCAN puts Cu's and Ag's filled d levels too high, so such a compound's gap is typically 0.6 to 1.1 eV too narrow, and can close."], "caution": "Some of these results are doubtful; see the notes after them.", "structure": {"cell": {"a": 12.124, "b": 5.797, "c": 6.044, "beta": 117.53}, "sites": [["Ag", "4c", 0.143, 0, 0.8735], ["Ga", "4c", 0.1292, 0.4557, 0.3928], ["Te", "2a", 0, 0.703, 0], ["S", "2b", 0, 0.2462, 0.5], ["S", "4c", 0.2492, 0.7123, 0.7033]], "relaxed_in": "r²SCAN", "starting_structure": "a calculated one, made by putting other elements into a structure from the Materials Project or the Crystallography Open Database and relaxing it with the learned potential PET-OMat"}, "values": {"host_band_gap_eV": 1.92, "stable_charges": [0], "further_charges_may_be_stable": true, "transition_levels": []}, "ground_state": {"method": "r²SCAN", "program": "our DFT code", "energy_above_hull_meV_per_atom": 25, "magnetic_order": "none"}, "notes_on_the_results": {"notes": ["Charges from +2 to −2 were calculated, in a supercell of 48 atoms whose images lie 10.7 Å apart. There, at one mean-value k-point, away from Γ, VASP relaxed 16 defect structures with PBEsol, and then, with r²SCAN, the best at each charge that the defect held. A relaxation stops, often at its first step in the second functional, once it is predicted to gain under 4 meV more in the first or 8 meV in the second, and that gain is counted. One that runs out of steps may have up to 50 meV left. The size correction (after Kumagai and Oba) uses a static permittivity of 9.7 to 10.4 by axis. Of two sites it is on the one that is lowest at a charge of 0, by 0.05 eV in PBEsol. Its other charges were started only there, and on another site its levels may differ.", "VASP then ran HSE06 on three of the defect's structures and on the perfect cell, with the atoms held. Those are the states that were stable in r²SCAN or might become so, and the hybrid hasn't tested any other charge. The valence-band top is the perfect cell's highest level, moved by r²SCAN's step from its k-point to the true top, and the gap of 1.9 eV is HSE06's by our DFT code. These values leave out spin–orbit coupling, which narrows the ground state's gap by 0.02 eV.", "A charge of +1 isn't counted, since its last carriers may belong to the host, and stay near the defect only in so small a cell. But it may be a real state of the defect.", "As the Fermi level rises through the gap, the defect's charge seems to go from +1 to 0. (+1/0) isn't settled, and came out 0.15 eV above the valence-band top and 1.77 eV below the conduction-band bottom. No negative state was found to be stable in the gap.", "Counting from the valence-band top, the study from r²SCAN's energies, in the same gap, has no level in the gap.", "At a charge of 0, it has 2 Ga at 2.57 Å and 2 Ag at 2.77 Å, where S had 2 Ga at 2.30 Å and 2 Ag at 2.59 Å. At a charge of +1, with one unpaired electron and 56% of the atoms' spin on three Te, it has 2 Ga at 2.64 Å and 2 Ag at 2.75 Å, where S had 2 Ga at 2.30 Å and 2 Ag at 2.59 Å, and lies 0.3 Å off the site."], "on_the_method": {"known_error": "This sort of defect wasn't checked systematically, but donors' levels deeper than 0.1 eV were 0.3 eV from measured ones on average, and anion vacancies' 0.5 eV."}}, "run_times": {"this_property": ["Our DFT code, r²SCAN single point (8 atoms, 60 k-points): 7 s on 4 vCPUs (Intel Xeon).", "Our DFT code, HSE06 single point with band energies (8 atoms, 75 k-points, bands at 3 k-points): 1.9 min on 16 vCPUs (Intel Xeon).", "Our DFT code, r²SCAN single point with band energies (8 atoms, 5×5×5 k-mesh, bands at 4 k-points): 16 s on 4 vCPUs (Intel Xeon).", "Our DFT code, r²SCAN DFPT Γ-point phonons, permittivity and Born charges with their ground state (8 atoms, 120 k-points, 8×8×8 k-mesh for the density and further k-points of its own for the field's response): 99 s on 16 vCPUs (AMD EPYC).", "pydefect, finite-size charge corrections, 16 runs: 2 to 5 s each on 4 vCPUs, summing to 46 s.", "Its runs, timed or not, include those on the perfect crystal, and the semilocal search for the defect's structures."]}}